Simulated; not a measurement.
{"formula": "SrCu5Al7", "space_group": "Imm2", "property": "Bader charges", "method": {"name": "r²SCAN, with Bader's analysis of the density", "program": "our DFT code", "known_error": "In our tests on over 100 crystals, our DFT code's and VASP's mean charges of an element differed by 0.01 e in the median, and by about 0.3 e at most, in perchlorates, where our DFT code's match a calculation with all the electrons."}, "notes": ["Sites are numbered by element in the order of the structure's list, and are given only where an element's atoms differ by 0.05 e or more.", "A Bader charge is not an oxidation state: in a salt it's usually smaller, and in an alloy it also counts how the atoms share the space.", "Our own script averages the atoms' charges, and gives any maximum of the density on a bond between two like atoms of a non-metal or metalloid to those atoms.", "Electrons between the atoms, as in an electride, count as an atom's unless the density has a maximum there."], "values": {"mean_charges_e": {"Sr": 1.19, "Cu": -1.1, "Al": 0.63}, "charges_of_unlike_sites_e": {"Cu1": -0.71, "Cu2": -1.2, "Al1": 0.34, "Al2": 0.77, "Al3": 0.65, "Al4": 0.72, "Al5": 0.61}, "mean_basin_volumes_Å3": {"Sr": 16.7, "Cu": 17.5, "Al": 13.2}, "electrons_outside_the_atoms_per_formula_unit": 0.11}, "structure": {"cell": {"a": 5.106, "b": 8.818, "c": 8.751}, "sites": [["Sr", "2a", 0, 0, 0], ["Cu", "2b", 0, 0.5, 0.2714], ["Cu", "8e", 0.2487, 0.2519, 0.7516], ["Al", "2a", 0, 0, 0.3533], ["Al", "2a", 0, 0, 0.6538], ["Al", "2b", 0, 0.5, 0.7334], ["Al", "4d", 0, 0.282, 0.4967], ["Al", "4d", 0, 0.3509, 0.0119]], "relaxed_in": "r²SCAN", "starting_structure": "a calculated one from the Alexandria database"}, "ground_state": {"method": "r²SCAN", "program": "our DFT code", "energy_above_hull_meV_per_atom": 46, "magnetic_order": "none"}, "notes_on_the_results": {"notes": ["The density has maxima away from the nuclei, whose 0.11 electrons per formula unit belong to no atom."]}, "run_times": {"this_property": ["Our DFT code, r²SCAN single point with Bader charges (13 atoms, 500 k-points): 22 s on 16 vCPUs (AMD EPYC)."]}}